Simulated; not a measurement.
{"formula": "LaMgNiSn2", "space_group": "P4/nmm", "property": "electric field gradients and quadrupole couplings", "method": {"name": "r²SCAN", "program": "our DFT code", "known_error": "In our tests on 74 crystals, 83 quadrupole couplings of various elements lay typically 10% from the measured ones, and within 25% four times in five, though small ones can be far off."}, "notes": ["The gradients are for atoms at rest. Vzz is the tensor's principal value of largest size. A coupling is the size of eQVzz/h, for the isotope's tabulated quadrupole moment Q (Stone, IAEA, INDC(NDS)-0833, 2021). A site's number counts its element's sites in the structure's order.", "Spin–orbit coupling is left out, which can move the gradients at and beside Sn. In our tests it moved some heavy elements' by next to nothing, and Bi's in Bi₂Se₃ by over half.", "The gradient at Ni is less sure than the known error says. In our repeats of gradients over 0.3 × 10²¹ V/m² that passed our other checks, our DFT code's and VASP's sizes differed by over a quarter at 17 of 48 sites of Ni and 12 of 44 of Ir, against 4% of all others."], "caution": "Some of these results are doubtful; see the notes after them.", "values": {"sites": {"La": {"Vzz_1e21_V_per_m2": 6.71, "asymmetry": 0.0, "Vzz_axis": "along c (towards a neighbouring Ni)", "isotope": "139La", "quadrupole_coupling_size_MHz": 33.4, "highest_NQR_line_MHz": 7.16}, "Mg": {"Vzz_1e21_V_per_m2": -0.6, "asymmetry": 0.0, "isotope": "25Mg", "quadrupole_coupling_size_MHz": 2.91, "highest_NQR_line_MHz": 0.872}, "Ni": {"Vzz_1e21_V_per_m2": -1.4, "asymmetry": 0.0, "isotope": "61Ni", "quadrupole_coupling_size_MHz": 5.5, "highest_NQR_line_MHz": 2.75}, "Sn1": {"Vzz_1e21_V_per_m2": -14.2, "asymmetry": 0.0}, "Sn2": {"Vzz_1e21_V_per_m2": 1.37, "asymmetry": 0.0}}}, "structure": {"origin_choice": 2, "cell": {"a": 4.548, "c": 11.197}, "sites": [["La", "2c", 0.25, 0.25, 0.2751], ["Mg", "2a", 0.75, 0.25, 0], ["Ni", "2c", 0.25, 0.25, 0.6103], ["Sn", "2b", 0.75, 0.25, 0.5], ["Sn", "2c", 0.25, 0.25, 0.8355]], "relaxed_in": "r²SCAN", "starting_structure": "a guess, made by putting other elements into another crystal's structure, and relaxing or resizing it with learned potentials"}, "ground_state": {"method": "r²SCAN", "program": "our DFT code", "energy_above_hull_meV_per_atom": 0, "magnetic_order": "none"}, "notes_on_the_results": {"notes": ["At Mg, Ni, Sn1 and Sn2, a coarser mesh of k-points may change the gradient by up to a quarter, or by 0.04 × 10²¹ V/m² where it is small."]}, "run_times": {"this_property": ["Our DFT code, r²SCAN single point with electric field gradients (10 atoms, 1,620 k-points): 23 s on 16 vCPUs (AMD EPYC).", "Our DFT code, r²SCAN single point with electric field gradients (10 atoms, 784 k-points): 52 s on 4 vCPUs (AMD EPYC).", "Together these used 9.6 vCPU-minutes."]}}